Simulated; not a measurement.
{"formula": "Ba3Sb2", "space_group": "P-3m1", "property": "relaxed structure and formation energy", "method": {"name": "r²SCAN+rVV10", "program": "dft"}, "notes": ["A learned potential took the relaxation's first steps, and DFT finished it. No distortion of lower symmetry was looked for, except any that an order of spins or orbitals brings, so the crystal may be unstable against one.", "The values with spin–orbit coupling rest on a further run, with no atom moved. All the others leave it out.", "The hull is built from a list of measured and predicted phases of these elements, in the same method. Most of those were relaxed by a learned potential and then loosely by DFT, which in a few left the potential's cell as it was.", "A label such as Ba1 counts that element's sites, in the structure's order.", "The formation energy is relative to bcc Ba and rhombohedral Sb."], "caution": "Some of these results are doubtful; see the notes after them.", "values": {"formation_energy_eV_per_atom": -1.276, "energy_above_hull_meV_per_atom": 23, "cohesive_energy_eV_per_atom": 3.73, "band_gap_eV": 0.4, "gap_is_direct": false, "least_direct_gap_eV": 0.75, "density_g_per_cm3": 4.95, "volume_Å3_per_atom": 44.0, "magnetic_order": "none", "formation_energy_with_spin_orbit_eV_per_atom": -1.279, "band_gap_with_spin_orbit_eV": 0.37, "least_direct_gap_with_spin_orbit_eV": 0.71, "dimensions_of_bonding": 3, "is_polar": false, "nearest_neighbours_Å": {"Ba–Sb": 3.46}, "neighbours": {"Ba1": "6 Sb at 3.74 Å and 6 Ba at 4.06 Å", "Ba2": "5 Sb (3 at 3.46, 1 at 3.55 and 1 at 3.77 Å) and 6 Ba (3 at 4.06 and 3 at 4.46 Å)", "Sb": "8 Ba at 3.46 to 3.77 Å [cube]"}, "lowest_mixture_of_other_formulas": [{"formula": "Ba5Sb3", "space_group": "P6_3/mcm", "share_of_atoms": 0.64, "formation_energy_eV_per_atom": -1.262, "structure_is_from": "the Materials Project"}, {"formula": "Ba5Sb4", "space_group": "Cmce", "share_of_atoms": 0.36, "formation_energy_eV_per_atom": -1.316, "structure_is_from": "the Materials Project"}], "energy_above_that_mixture_meV_per_atom": 5}, "measured": ["Measured on Ba3Sb2 (phase not stated): formation enthalpy -733 kJ/mol, or -1.52 eV/atom.", "Measured on Ba3Sb2 (phase not stated): formation enthalpy -733 kJ/mol."], "structure": {"cell": {"a": 5.888, "c": 7.326}, "sites": [["Ba", "1a", 0, 0, 0], ["Ba", "2d", "1/3", "2/3", 0.3028], ["Sb", "2d", "1/3", "2/3", 0.7877]], "relaxed_in": "r²SCAN+rVV10", "before_relaxation": {"source": "a calculated one from the Open Quantum Materials Database", "space_group": "P-3m1", "cell": {"a": 5.932, "c": 7.463}, "sites": [["Ba", "1a", 0, 0, 0], ["Ba", "2d", "1/3", "2/3", 0.3062], ["Sb", "2d", "1/3", "2/3", 0.7875]]}}, "notes_on_the_results": {"notes": ["With a gap as narrow as this crystal's, r²SCAN+rVV10 can put the wrong valley lowest, as it does in Ge.", "The crystal lies 23 meV per atom above another structure of this formula, one from our own calculations in space group Pnma. That structure has a formation energy of −1.299 eV per atom and 43.3 Å³ per atom, and is listed with 20 atoms in its primitive cell. On its own mesh of k-points, that structure's gap is 0.8 eV in r²SCAN+rVV10 (a full calculation, which looks between those k-points, may find it up to 1 eV narrower, or closed).", "The relaxed crystal is itself among the listed phases, one built by analogy with a form of Mg₃Sb₂.", "No moments survive from a start with parallel spins.", "The band gap is indirect, from Γ to K. The least direct gap lies at K.", "In r²SCAN+rVV10, a gap as narrow as this crystal's is often half the real one, or less."], "on_the_method": {"known_error": "On compounds with a large volume per atom in our tests, it missed measured formation enthalpies by 0.06 eV per atom and volumes by 1.7% on average. Its competing phases and elements may have used any of our builds. Put on one zero, their energies agreed within 0.13 meV per atom in nine of ten, but about one magnetic run in fifty ended in another state."}}, "run_times": {"relaxation_and_ground_state": ["The learned potential PET-MAD, first guess at the structure, which DFT may not use (5 atoms): 15 s on 4 vCPUs (AMD EPYC).", "r²SCAN+rVV10 single point, 2 runs (5 atoms): 7 s (72 k-points) and 8 s (48 k-points, spin-polarised) on 4 vCPUs (AMD EPYC).", "r²SCAN+rVV10 relaxation (5 atoms, 100 k-points, 5 steps): 11 s on 4 vCPUs (AMD EPYC).", "r²SCAN+rVV10 relaxation (5 atoms, 240 k-points, 2 steps): 5 s on 16 vCPUs (AMD EPYC).", "r²SCAN+rVV10 single point with band energies, 2 runs (5 atoms, 135 k-points): 7 s (bands at 6 k-points) and 15 s (bands at 75 k-points) on 4 vCPUs (AMD EPYC).", "r²SCAN+rVV10+SOC single point with band energies (5 atoms, 72 k-points, bands at 10 k-points): 8 s on 16 vCPUs (AMD EPYC).", "Together these used 7.7 vCPU-minutes."]}}